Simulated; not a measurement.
{"series": "Guests making the same hops into vacancies of amorphous Ni₆₀Nb₄₀, in which only the guest changes", "guest": "Be", "host": "amorphous Ni₆₀Nb₄₀", "what": "One Be atom on a site of Nb or Ni, hopping into a vacancy of that site's element beside it. A real glass needn't diffuse by vacancies, which can close up, above all when it's warm.", "method": "Plane-wave PAW DFT in our DFT code, in neutral cells at the host's own lattice, with a Gaussian smearing of 0.1 eV and no vibrational terms. r²SCAN relaxed the atoms to about 0.025 eV/Å, and ran climbing-image elastic bands to 0.06, at the one k-point (¼, ¼, ¼) and without the program's default test that a top has only one unstable direction. Its energies are single points with a search for lower electronic states, on a shifted 2×2×2 mesh, with a smooth cutoff centred on 510 eV, and are extrapolated to no smearing. PBEsol and RPBE have the same structures, scaled to the host's volume in that functional, with no relaxation or search of their own, so a very low barrier can come out negative. They start from r²SCAN's state, or for a foreign guest from V to Ni afresh, with a moment on it.", "search": "The learned potential PET-MAD-S 1.6 tried 96 random vacancies, each with up to three of its nearest like atoms. 64 stayed open at both ends of a hop with a barrier, and each took its easiest such hop. r²SCAN ran 12 of them for the host's own atom, and these are among those that it confirmed. So they aren't a fair sample of all its sites, and probably favour that atom over a guest. A guest starts from that atom's band. The potential also relaxed three bowed paths for it, and r²SCAN ran the lowest that went another way, if that was about as low. Other neighbours' hops, and the vacancy's way back round the guest, weren't tried.", "definitions": "The substitution energy is that of exchanging a host atom for the guest, with both elements as reservoirs. It and the binding count from any lower state to which the host relaxed once its atom was put back (host_settled_by_eV). A vacancy's formation energy is against its own element too. The binding is positive where the guest makes the vacancy cheaper to form. The barrier is the path's top over its start. The activation over the host's own atom is the guest's barrier, less that atom's on the same hop and less the binding. An element's reference is its crystal, relaxed in each functional: hexagonal close-packed Be; body-centred cubic Nb; face-centred cubic Ni (μB an atom: 0.7 in r²SCAN, 0.6 in PBEsol, 0.7 in RPBE). A rate is (kT/h) exp(−barrier/kT), with that prefactor assumed, for a guest that is already at the start. It ignores the hop back, and so is no rate of diffusion. Neighbours lie within 0.45 Å of the sum of the two covalent radii. Charges and volumes are Bader's, and are null where the program warned of unstable basins at or beside the guest, and for Be, whose charges proved erratic. Moments are Hirshfeld's, and in a host that is otherwise no magnet a small one on the cell alone may be an artefact. atoms_near lists those within 3.6 Å of the guest, by their x, y and z from it in Å. band is at the one k-point, and gives each image's distance of the guest from its start in Å, and its energy in eV. Of the other bands, an unfinished one was usually stopped as too high, so its top is no saddle, and one to no well ends under 0.05 eV below its top. band's_warnings are the program's own codes. estimated_change_at_a_relaxed_volume_eV comes from the pressures and the bulk modulus, and isn't included in any value.", "lab_check": "This missed its check. In 14 cases in glasses of metals alone, changes between guests in the main method's mean activation over the host's own atom were set against those in measured activation energies of diffusion (Hahn et al., 1987; Dörner and Mehrer, 1991; Sharma et al., 1994; Faupel et al., 2003). They were off by a mean of 0.28 eV, or 99% of their measured size, and 3 of the 6 over 0.3 eV had the right sign. No barrier, binding, substitution energy or vacancy's energy was checked by itself.", "known_errors": "Sites differ, and one guest's barriers in one host scatter by a median 60% of their mean. A missed path leaves a barrier too high. Twice as many bowed paths from another seed moved 48 barriers by a mean of 0.000 eV (0.0% of their mean size). Going from the one k-point to the mesh moved 1309 barriers of voids and vacancies by a mean of 0.05 eV (5% of their mean size), and a 3×3×3 mesh then moved 16 voids' barriers by a mean of 0.02 eV (1% of their mean size). VASP's r²SCAN, on the same structures, differed from 23 barriers by a mean of 0.005 eV (0.5% of their mean size). The test of a top's order left 13 voids' barriers unchanged, 12 of them in metallic glasses. Three more, in trial cells of nitrides, gave no comparison, as the repeat found a lower start. No larger cell was tried.", "the_host": {"cells": "3 periodic cells with no surface, chosen from four or five for a low energy and no strong Bragg peak, though so small a cell can be partly ordered or demixed. Learned potentials quenched them from the melt (NEP89, under 1 GPa, at about 1, 2 and 6 K/ps). The learned PET-MAD-S 1.6 annealed each briefly and kept whichever of 580 or more local disturbances, swaps of unlike atoms among them, lowered it, and r²SCAN relaxed it to about zero stress. Such a glass can still settle further, and a deposited film can be more porous, less pure or crystalline.", "atoms_in_a_cell": {"Nb": 40, "Ni": 60}, "in_r²SCAN_without_spin": {"density_g_cm3": 8.9, "one_cell's_rough_bulk_modulus_GPa": 210, "states_at_the_Fermi_level_per_eV_and_atom": 0.9, "mean_Bader_charges_e": {"Nb": 0.94, "Ni": -0.62}}}, "over_the_hops": {"on_Nb_sites": {"substitution_energy_eV": {"count": 2, "mean": {"r²SCAN": 0.7, "PBEsol": 0.73, "RPBE": 0.69}, "r²SCAN's_range": [0.55, 0.86], "r²SCAN's_standard_error": 0.16, "methods'_agreement_beyond_0.05_eV": {"on_each_member's_sign": {"agree": 2, "disagree": 0}, "on_each_pair's_order": {"agree": 1, "disagree": 0}}}, "binding_to_the_vacancy_eV": null, "barrier_eV": null, "activation_over_the_host's_own_atom_eV": null}, "on_Ni_sites": {"substitution_energy_eV": {"count": 2, "mean": {"r²SCAN": -0.01, "PBEsol": 0.07, "RPBE": 0.03}, "r²SCAN's_range": [-0.05, 0.02], "r²SCAN's_standard_error": 0.03, "methods'_agreement_beyond_0.05_eV": {"on_each_member's_sign": {"agree": 0, "disagree": 0, "too_close_to_tell": 2}, "on_each_pair's_order": {"agree": 1, "disagree": 0}}}, "binding_to_the_vacancy_eV": {"count": 2, "mean": {"r²SCAN": -0.17, "PBEsol": -0.17, "RPBE": -0.18}, "r²SCAN's_range": [-0.23, -0.12], "r²SCAN's_standard_error": 0.06, "methods'_agreement_beyond_0.05_eV": {"on_each_member's_sign": {"agree": 2, "disagree": 0}, "on_each_pair's_order": {"agree": 1, "disagree": 0}}}, "barrier_eV": {"count": 2, "mean": {"r²SCAN": 0.17, "PBEsol": 0.15, "RPBE": 0.14}, "r²SCAN's_range": [0.14, 0.2], "r²SCAN's_standard_error": 0.03, "methods'_agreement_beyond_0.05_eV": {"on_each_member's_sign": {"agree": 2, "disagree": 0}, "on_each_pair's_order": {"agree": 1, "disagree": 0}}}, "activation_over_the_host's_own_atom_eV": {"count": 2, "mean": {"r²SCAN": 0.01, "PBEsol": 0.01, "RPBE": 0.08}, "r²SCAN's_range": [-0.04, 0.07], "r²SCAN's_standard_error": 0.05, "methods'_agreement_beyond_0.05_eV": {"on_each_member's_sign": {"agree": 1, "disagree": 0, "too_close_to_tell": 1}, "on_each_pair's_order": {"agree": 1, "disagree": 0}}}}}, "hops": [{"hop": 1, "cell": 1, "between_sites_of": "Nb", "no_barrier": "Beside this guest, a host atom (Nb) moved into the vacancy, so the guest doesn't make this hop.", "no_binding": "The vacancy didn't stay open beside this guest.", "substitution_energy_eV": {"r²SCAN": 0.86, "PBEsol": 0.87, "RPBE": 0.85}, "barrier_of_the_host's_own_atom_eV": {"r²SCAN": 0.83, "PBEsol": 0.89, "RPBE": 0.91}, "vacancy's_formation_energy_with_no_guest_eV": {"r²SCAN": 2.83, "PBEsol": 2.92, "RPBE": 2.54}, "in_r²SCAN": {"with_no_vacancy": {"distance_from_the_site_Å": 0.3, "neighbours": {"Nb": {"count": 5, "shortest_Å": 2.7, "mean_Å": 2.78}, "Ni": {"count": 3, "shortest_Å": 2.62, "mean_Å": 2.63}}, "charge_e": null, "moment_μB": 0.0}, "at_the_start": {"neighbours": {"Nb": {"count": 4, "shortest_Å": 2.51, "mean_Å": 2.6}, "Ni": {"count": 4, "shortest_Å": 2.15, "mean_Å": 2.4}}, "charge_e": null, "moment_μB": 0.0, "atoms_near": "Ni -0.17 2.02 -0.74; Ni 1.28 -1.99 0.02; Nb 2.24 0.34 -1.09; Ni 1.95 -0.24 1.60; Ni 0.40 -1.33 -2.14; Nb -0.49 -1.56 1.97; Nb -2.59 0.39 0.03; Nb -1.43 -2.20 -0.64; Ni -1.64 0.11 -2.24; Nb 1.35 2.30 1.51; Ni 0.31 0.78 3.09; Ni 0.29 1.21 -2.96; Nb -1.84 2.68 1.40"}}}, {"hop": 2, "cell": 1, "between_sites_of": "Nb", "no_barrier": "Beside this guest, a host atom (Nb) moved into the vacancy, so the guest doesn't make this hop.", "no_binding": "The vacancy didn't stay open beside this guest.", "substitution_energy_eV": {"r²SCAN": 0.55, "PBEsol": 0.6, "RPBE": 0.53}, "barrier_of_the_host's_own_atom_eV": {"r²SCAN": 0.77, "PBEsol": 0.83, "RPBE": 0.78}, "vacancy's_formation_energy_with_no_guest_eV": {"r²SCAN": 2.2, "PBEsol": 2.27, "RPBE": 2.02}, "in_r²SCAN": {"with_no_vacancy": {"distance_from_the_site_Å": 0.6, "neighbours": {"Nb": {"count": 3, "shortest_Å": 2.69, "mean_Å": 2.83}, "Ni": {"count": 7, "shortest_Å": 2.22, "mean_Å": 2.41}}, "charge_e": null, "moment_μB": 0.0}, "at_the_start": {"neighbours": {"Nb": {"count": 3, "shortest_Å": 2.75, "mean_Å": 2.79}, "Ni": {"count": 5, "shortest_Å": 2.21, "mean_Å": 2.33}}, "charge_e": null, "moment_μB": 0.0, "atoms_near": "Ni 1.23 0.27 -1.81; Ni -1.28 -0.38 1.80; Ni -0.33 -1.95 -1.20; Ni 1.12 -0.28 2.15; Ni 1.74 -1.75 -0.14; Ni 0.73 2.57 -0.09; Nb 2.66 0.58 0.34; Nb -0.65 2.01 1.84; Nb -2.83 0.05 -0.04; Ni -1.71 2.36 -0.40; Ni -0.86 -0.25 -2.92; Nb -0.03 -2.64 1.69; Ni -2.19 -2.45 0.61; Nb -0.05 2.36 -2.48; Ni -2.64 -1.71 -1.74"}}}, {"hop": 3, "cell": 2, "between_sites_of": "Ni", "barrier_eV": {"r²SCAN": 0.2, "PBEsol": 0.2, "RPBE": 0.19}, "end_over_start_eV": {"r²SCAN": -1.19, "PBEsol": -1.16, "RPBE": -1.05}, "substitution_energy_eV": {"r²SCAN": -0.05, "PBEsol": 0.03, "RPBE": -0.01}, "binding_to_the_vacancy_eV": {"r²SCAN": -0.23, "PBEsol": -0.21, "RPBE": -0.24}, "activation_over_the_host's_own_atom_eV": {"r²SCAN": 0.07, "PBEsol": 0.06, "RPBE": 0.12}, "barrier_of_the_host's_own_atom_eV": {"r²SCAN": 0.36, "PBEsol": 0.36, "RPBE": 0.3}, "vacancy's_formation_energy_with_no_guest_eV": {"r²SCAN": 2.02, "PBEsol": 2.16, "RPBE": 1.91}, "log10_of_the_hop's_rate_per_s": {"100 °C": {"r²SCAN": 10.2, "PBEsol": 10.2, "RPBE": 10.4, "spread": 0.2}, "400 °C": {"r²SCAN": 11.6, "PBEsol": 11.6, "RPBE": 11.8, "spread": 0.2}}, "in_r²SCAN": {"with_no_vacancy": {"distance_from_the_site_Å": 0.3, "neighbours": {"Nb": {"count": 5, "shortest_Å": 2.58, "mean_Å": 2.71}, "Ni": {"count": 5, "shortest_Å": 2.14, "mean_Å": 2.28}}, "charge_e": null, "moment_μB": 0.0}, "at_the_start": {"neighbours": {"Nb": {"count": 5, "shortest_Å": 2.59, "mean_Å": 2.72}, "Ni": {"count": 4, "shortest_Å": 2.11, "mean_Å": 2.27}}, "charge_e": null, "moment_μB": 0.0, "atoms_near": "Ni 1.57 0.42 1.35; Ni -1.35 0.93 -1.49; Ni 2.17 0.17 -0.92; Ni 0.69 2.01 -1.06; Nb -2.38 0.59 0.83; Nb 0.38 -1.08 -2.42; Nb -1.45 -2.25 -0.16; Nb 0.08 2.53 1.19; Nb -0.44 -1.52 2.40; Ni -0.51 0.97 2.88"}, "at_the_top": {"neighbours": {"Nb": {"count": 4, "shortest_Å": 2.56, "mean_Å": 2.7}, "Ni": {"count": 3, "shortest_Å": 2.08, "mean_Å": 2.23}}, "charge_e": null, "moment_μB": 0.0, "atoms_near": "Ni 1.08 1.17 1.33; Ni 1.86 0.88 -0.96; Ni -1.36 1.33 -1.38; Nb -1.92 -1.68 -0.19; Nb -0.02 -0.48 -2.53; Nb -0.87 -0.90 2.45; Nb -2.55 1.16 0.77; Ni 0.41 2.77 -1.00; Ni 2.78 -0.73 1.03; Ni 0.26 -2.90 -1.46; Nb 2.61 -1.41 -1.71; Ni -0.91 1.65 2.88; Nb -0.32 3.26 1.20"}, "moving_most_across_the_top": "the guest", "at_the_end": {"neighbours": {"Nb": {"count": 6, "shortest_Å": 2.65, "mean_Å": 2.76}, "Ni": {"count": 6, "shortest_Å": 2.27, "mean_Å": 2.38}}, "charge_e": null, "moment_μB": 0.0}, "jump_Å": 2.3, "neighbours_left_behind": 4, "other_atoms_that_moved_over_1_Å": ["Ni 2.1", "Nb 1.3"], "band": [[0.0, 0.0], [0.8, 0.23], [1.8, -0.31], [2.2, -0.56], [2.3, -0.84], [2.3, -1.05], [2.3, -1.12]], "moved_with_spin": false, "rise_in_the_cell's_pressure_from_start_to_top_GPa": 0.0, "estimated_change_at_a_relaxed_volume_eV": {"barrier": 0.0}}, "notes_on_the_results": {"doubts": ["At the end, a host atom lies over 1 Å from its place in the hop of the host's own atom."]}}, {"hop": 4, "cell": 3, "between_sites_of": "Ni", "barrier_eV": {"r²SCAN": 0.14, "PBEsol": 0.1, "RPBE": 0.09}, "end_over_start_eV": {"r²SCAN": -1.15, "PBEsol": -1.21, "RPBE": -1.05}, "substitution_energy_eV": {"r²SCAN": 0.02, "PBEsol": 0.11, "RPBE": 0.06}, "binding_to_the_vacancy_eV": {"r²SCAN": -0.12, "PBEsol": -0.12, "RPBE": -0.12}, "activation_over_the_host's_own_atom_eV": {"r²SCAN": -0.04, "PBEsol": -0.03, "RPBE": 0.04}, "barrier_of_the_host's_own_atom_eV": {"r²SCAN": 0.3, "PBEsol": 0.25, "RPBE": 0.17}, "vacancy's_formation_energy_with_no_guest_eV": {"r²SCAN": 1.45, "PBEsol": 1.59, "RPBE": 1.39}, "log10_of_the_hop's_rate_per_s": {"100 °C": {"r²SCAN": 11.0, "PBEsol": 11.5, "RPBE": 11.7, "spread": 0.7}, "400 °C": {"r²SCAN": 12.1, "PBEsol": 12.4, "RPBE": 12.5, "spread": 0.4}}, "in_r²SCAN": {"with_no_vacancy": {"distance_from_the_site_Å": 0.2, "neighbours": {"Nb": {"count": 6, "shortest_Å": 2.52, "mean_Å": 2.65}, "Ni": {"count": 3, "shortest_Å": 2.15, "mean_Å": 2.27}}, "charge_e": null, "moment_μB": 0.0}, "at_the_start": {"neighbours": {"Nb": {"count": 6, "shortest_Å": 2.47, "mean_Å": 2.63}, "Ni": {"count": 2, "shortest_Å": 2.18, "mean_Å": 2.3}}, "charge_e": null, "moment_μB": 0.0, "atoms_near": "Ni -0.77 -0.67 1.92; Ni 2.00 -0.56 -1.24; Nb -0.11 -1.86 -1.63; Nb 1.74 -0.71 1.73; Nb -0.30 1.78 -1.84; Nb -0.07 1.84 1.85; Nb 2.10 1.69 -0.27; Ni -2.27 0.30 -1.49; Nb -2.50 -1.37 0.27; Nb -0.27 -3.07 1.01"}, "at_the_top": {"neighbours": {"Nb": {"count": 6, "shortest_Å": 2.5, "mean_Å": 2.67}, "Ni": {"count": 2, "shortest_Å": 2.13, "mean_Å": 2.22}}, "charge_e": null, "moment_μB": 0.0, "atoms_near": "Ni -0.34 -0.95 1.88; Ni -1.78 0.02 -1.47; Nb 0.25 1.54 -1.95; Nb 0.42 1.71 1.80; Nb 0.36 -2.07 -1.48; Nb 2.08 -0.90 1.51; Nb -2.12 -1.71 0.27; Ni -1.51 2.49 -0.43; Nb 2.56 1.44 -0.39; Ni 2.55 -0.83 -1.34; Nb 0.19 -3.38 1.04"}, "moving_most_across_the_top": "the guest", "at_the_end": {"neighbours": {"Nb": {"count": 3, "shortest_Å": 2.56, "mean_Å": 2.6}, "Ni": {"count": 6, "shortest_Å": 2.11, "mean_Å": 2.27}}, "charge_e": null, "moment_μB": 0.0}, "jump_Å": 2.77, "neighbours_left_behind": 5, "other_atoms_that_moved_over_1_Å": ["Ni 1.1"], "band": [[0.0, 0.0], [0.2, 0.06], [0.6, 0.16], [1.2, 0.01], [2.1, -0.3], [2.5, -0.77], [2.8, -1.11]], "moved_with_spin": false, "rise_in_the_cell's_pressure_from_start_to_top_GPa": -0.07, "estimated_change_at_a_relaxed_volume_eV": {"barrier": 0.0}}}], "run_times": ["r²SCAN relaxations and elastic bands in our DFT code, for a hop into a vacancy, 4 runs (99 atoms): 28 to 43 s each on one H200.", "searches for lower electronic states, and single points in r²SCAN, PBEsol and RPBE, in our DFT code, 7 runs (99 to 100 atoms): 40 to 126 s each on one H200.", "a search for paths on the learned potential PET-MAD-S 1.6, 4 runs (99 atoms): 395 to 547 s each on 4 vCPUs (AMD EPYC, Intel Xeon).", "r²SCAN relaxations and elastic bands in our DFT code, for a hop into a vacancy, 4 runs (99 atoms): 19 to 87 s each on one H100.", "searches for lower electronic states, and single points in r²SCAN, PBEsol and RPBE, in our DFT code, 8 runs (99 to 100 atoms): 41 to 144 s each on one H100.", "r²SCAN relaxations in our DFT code, of a guest on the host's site, 4 runs (100 atoms): 180 to 275 s each on 8 vCPUs (AMD EPYC 9755).", "r²SCAN relaxation of an element's crystal in our DFT code, 3 runs (1 to 2 atoms): 7 to 9 s each on 8 vCPUs (AMD EPYC).", "PBEsol relaxation of an element's crystal in our DFT code, 3 runs (1 to 2 atoms): 6 to 7 s each on 8 vCPUs (AMD EPYC).", "RPBE relaxation of an element's crystal in our DFT code, 3 runs (1 to 2 atoms): 6 to 8 s each on 8 vCPUs (AMD EPYC)."]}